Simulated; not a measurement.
{"formula": "V2IrPd3", "space_group": "Pmm2", "property": "Bader charges", "method": {"name": "r²SCAN, with Bader's analysis of the density", "program": "our DFT code", "known_error": "In our tests on over 100 crystals, our DFT code's and VASP's mean charges of an element differed by 0.01 e in the median, and by about 0.3 e at most, in perchlorates, where our DFT code's match a calculation with all the electrons."}, "notes": ["Sites are numbered by element in the order of the structure's list, and are given only where an element's atoms differ by 0.05 e or more.", "A Bader charge is not an oxidation state: in a salt it's usually smaller, and in an alloy it also counts how the atoms share the space.", "Our own script averages the atoms' charges, and gives any maximum of the density on a bond between two like atoms of a non-metal or metalloid to those atoms.", "Electrons between the atoms, as in an electride, count as an atom's unless the density has a maximum there.", "The values leave out spin–orbit coupling.", "The remaining notes are on the crystal's structure and ground state.", "r²SCAN can give a metal moments that are too large, or that the real one lacks, and can choose the wrong order."], "caution": "The crystal's structure or ground state is in some doubt; see the notes after the results.", "values": {"mean_charges_e": {"V": 1.2, "Ir": -0.84, "Pd": -0.52}, "charges_of_unlike_sites_e": {"V1": 1.16, "V2": 1.24, "Pd1": -0.5, "Pd2": -0.51, "Pd3": -0.56}, "mean_basin_volumes_Å3": {"V": 9.8, "Ir": 17.7, "Pd": 16.0}}, "structure": {"cell": {"a": 2.746, "b": 3.722, "c": 8.362}, "sites": [["V", "1a", 0, 0, 0], ["V", "1d", 0.5, 0.5, 0.4842], ["Ir", "1a", 0, 0, 0.3398], ["Pd", "1a", 0, 0, 0.6622], ["Pd", "1d", 0.5, 0.5, 0.1596], ["Pd", "1d", 0.5, 0.5, 0.837]], "relaxed_in": "r²SCAN", "starting_structure": "a calculated one from the Open Quantum Materials Database"}, "ground_state": {"method": "r²SCAN", "program": "our DFT code", "energy_above_hull_meV_per_atom": 78, "magnetic_order": "antiferromagnetic", "kind_of_order_is_decided_in_this_method": false}, "notes_on_the_results": {"notes": ["The remaining notes are on the crystal's structure and ground state.", "The magnetic order is undecided, since the lowest states are too close to rank with confidence."]}, "run_times": {"this_property": ["Our DFT code, r²SCAN single point with Bader charges (24 atoms, 288 k-points, spin-polarised): 6.4 min on 16 vCPUs (Intel Xeon)."]}}